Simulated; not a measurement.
{"formula": "SrCaS2", "space_group": "R-3m", "property": "Seebeck coefficient against doping and temperature", "of": {"carriers": "electrons"}, "method": {"name": "Boltzmann equation at a constant relaxation time, on r²SCAN's bands with spin–orbit coupling and without rVV10", "program": "The DFT code and BoltzTraP2 26.3.1", "known_error": "In our only tests with gaps over 1 eV in r²SCAN, on three oxides and TiCoSb, whose gaps reach 2.2 eV, it fell short of all 14 measured coefficients, typically by a third."}, "notes": ["BoltzTraP2 interpolated the bands from 226 k-points that symmetry leaves distinct, and misses further points near the edges by about 1 meV.", "Each mass is that of one parabolic band with as many electrons and the same conductivity or Seebeck coefficient.", "The values without an axis are for grains of all orientations side by side.", "While one sign of carrier conducts, the coefficient depends on how the relaxation time changes with energy, and not on its length. The second set of values has scattering in proportion to the density of states, which in doped crystals missed measurements by more, nearly always falling short, and sometimes had the wrong sign.", "The highest power factor is sought among the dopings of 10¹⁷ to 10²¹ per cm³ that give the coefficient the carriers' own sign, and leave the Fermi level within 0.5 eV of the gap.", "Doping only moves the Fermi level in the static crystal's bands, which is crude at 10²¹ per cm³. Phonon drag and polarons are left out, and whether the crystal can be so doped or so heated isn't calculated.", "The remaining notes are on the crystal's structure and ground state.", "The gap in r²SCAN+rVV10 is typically 20 to 30% too narrow, by our tests."], "values": {"net_doping_per_cm3": [1e+18, 1e+19, 1e+20, 1e+21], "seebeck_coefficient_microvolt_per_K": {"300 K": [-499, -303, -127, -32], "600 K": [-589, -392, -202, -63], "900 K": [-642, -445, -251, -92]}, "seebeck_coefficient_with_scattering_by_density_of_states_microvolt_per_K": {"300 K": [-450, -257, -94, -18], "600 K": [-542, -345, -160, -38], "900 K": [-594, -397, -206, -60]}, "seebeck_coefficient_by_axis_microvolt_per_K": {"a": {"300 K": [-499, -303, -128, -32], "600 K": [-589, -392, -202, -63], "900 K": [-642, -445, -251, -92]}, "c": {"300 K": [-499, -303, -127, -32], "600 K": [-589, -392, -202, -63], "900 K": [-642, -444, -251, -92]}}, "conductivity_over_relaxation_time_1e18_per_ohm_m_s": {"300 K": [0.066, 0.66, 6.5, 61], "600 K": [0.065, 0.65, 6.4, 60], "900 K": [0.064, 0.63, 6.3, 60]}, "conductivity_over_relaxation_time_by_axis_1e18_per_ohm_m_s": {"a": {"300 K": [0.066, 0.66, 6.5, 61], "600 K": [0.065, 0.65, 6.4, 60], "900 K": [0.063, 0.63, 6.3, 59]}, "c": {"300 K": [0.067, 0.67, 6.6, 61], "600 K": [0.065, 0.65, 6.4, 60], "900 K": [0.064, 0.64, 6.3, 60]}}, "fermi_level_above_the_conduction_band_bottom_eV": {"300 K": [-0.09, -0.02, 0.06, 0.33], "600 K": [-0.23, -0.1, 0.03, 0.32], "900 K": [-0.39, -0.21, -0.01, 0.31]}, "conductivity_mass_in_electron_masses": {"300 K": [0.43, 0.43, 0.43, 0.47], "600 K": [0.43, 0.43, 0.44, 0.47], "900 K": [0.44, 0.44, 0.45, 0.47]}, "seebeck_mass_in_electron_masses": {"300 K": [1.0, 1.0, 1.1, 1.1], "600 K": [1.1, 1.1, 1.1, 1.1], "900 K": [1.1, 1.1, 1.1, 1.1]}, "highest_power_factor_over_relaxation_time_1e10_W_per_m_K2_s": {"300 K": 11, "600 K": 29, "900 K": 53}, "doping_at_that_power_factor_per_cm3": {"300 K": 1e+20, "600 K": 3e+20, "900 K": 5e+20}, "seebeck_coefficient_at_that_power_factor_microvolt_per_K": {"300 K": -130, "600 K": -131, "900 K": -134}, "gap_of_these_bands_eV": 2.78}, "structure": {"cell": {"a": 4.133, "c": 20.271}, "sites": [["Sr", "3a", 0, 0, 0], ["Ca", "3b", 0, 0, 0.5], ["S", "6c", 0, 0, 0.2455]], "relaxed_in": "r²SCAN+rVV10", "starting_structure": "a calculated one from the Alexandria database"}, "ground_state": {"method": "r²SCAN+rVV10", "program": "dft", "energy_above_hull_meV_per_atom": 13, "magnetic_order": "none"}, "notes_on_the_results": {"notes": ["The bands have a gap of 2.78 eV, against a gap of 2.81 eV without spin–orbit coupling.", "Within 0.3 eV of their bottom, the conduction bands have minima at the zone-boundary point k = (0, 0.5, 1) (3 valleys). Here k is in the reciprocal axes of the conventional cell. Valleys with a barrier of under 15 meV between them count as one."]}, "run_times": {"this_property": ["r²SCAN single point, 2 runs (4 atoms): 5 s (108 k-points) and 8 s (392 k-points) on 4 vCPUs (AMD EPYC).", "r²SCAN single point with band energies, 2 runs (4 atoms, 108 k-points): 7 s (bands at 68 k-points) and 7 s (bands at 8 k-points) on 4 vCPUs (AMD EPYC).", "r²SCAN+SOC single point with band energies (4 atoms, 108 k-points, bands at 48 k-points): 20 s on 4 vCPUs (Intel Xeon).", "r²SCAN+SOC single point with band energies, 2 runs (4 atoms, 108 k-points): 4 s (bands at 96 k-points) and 10 s (bands at 122 k-points) on 16 vCPUs.", "BoltzTraP2, band interpolation and Boltzmann transport (4 atoms, 6 bands, 226 irreducible k-points): 6 s on 4 vCPUs (AMD EPYC).", "BoltzTraP2, band interpolation and search for valleys (4 atoms, 6 bands, 226 irreducible k-points): 4 s on 4 vCPUs (AMD EPYC).", "Together these used 7.5 vCPU-minutes."]}}